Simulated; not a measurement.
{"formula": "AuVS2", "space_group": "P6_3/mmc", "property": "Bader charges", "method": {"name": "r²SCAN, with Bader's analysis of the density", "program": "our DFT code", "known_error": "In our tests on over 100 crystals, our DFT code's and VASP's mean charges of an element differed by 0.01 e in the median, and by about 0.3 e at most, in perchlorates, where our DFT code's match a calculation with all the electrons."}, "notes": ["A Bader charge is not an oxidation state: in a salt it's usually smaller, and in an alloy it also counts how the atoms share the space.", "Our own script averages the atoms' charges, and gives any maximum of the density on a bond between two like atoms of a non-metal or metalloid to those atoms.", "The values leave out spin–orbit coupling.", "The remaining notes are on the crystal's structure and ground state.", "The ground state leaves out spin–orbit coupling, which may narrow its gap.", "r²SCAN can choose the wrong magnetic order, or give one to a crystal that really has none."], "caution": "The crystal's structure or ground state is in some doubt; see the notes after the results.", "structure": {"cell": {"a": 3.252, "c": 14.995}, "sites": [["Au", "2a", 0, 0, 0], ["V", "2c", "1/3", "2/3", 0.25], ["S", "4e", 0, 0, 0.1552]], "relaxed_in": "r²SCAN", "starting_structure": "a calculated one from the Alexandria database"}, "values": {"mean_charges_e": {"Au": 0.16, "V": 1.43, "S": -0.8}, "mean_basin_volumes_Å3": {"Au": 22.1, "V": 9.2, "S": 18.7}}, "ground_state": {"method": "r²SCAN", "program": "our DFT code", "energy_above_hull_meV_per_atom": 0, "magnetic_order": "antiferromagnetic"}, "notes_on_the_results": {"notes": ["The remaining notes are on the crystal's structure and ground state.", "In its magnetic order, a distortion strains the crystal by up to 0.4% and shifts atoms by up to 0.02 Å, which is averaged out in the structure that is given.", "Calculated moments can open a gap as narrow as this crystal's in one that is really a metal, as r²SCAN's do in TaSe₂, though a real gap may also be wider.", "A further run with spin–orbit coupling ended with markedly other moments than the ground state's, which may or may not be the coupling's doing."]}, "run_times": {"this_property": ["Our DFT code, r²SCAN single point with Bader charges (16 atoms, 216 k-points, spin-polarised): 54 s on 16 vCPUs (AMD EPYC)."]}}